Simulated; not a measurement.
{"material": "amorphous Si₇₁B₂₀Al₉ oxynitride with 20% N", "family": "silicate glasses and oxynitrides", "design": {"base": "Si", "second": "Al", "second_percent": 9, "third": "B", "third_percent": 20, "fourth": null, "fourth_percent": 0, "nitrogen": 20}, "nominal_atomic_percent": {"Al": 3.35, "B": 7.45, "N": 12.55, "O": 50.22, "Si": 26.43}, "method": "One cell of this glass, which learned potentials quenched from the melt and DFT then relaxed. One cell's values scatter about the glass's. Springs kept the hot anions from pairing. So fast a quench leaves more disorder than a real glass has, and the composition may really crystallise or unmix. VASP then calculated the cells in r²SCAN+rVV10 at one k-point, without spin. A cell counts as relaxed if no force is over 0.15 eV/Å. A learned potential proposes how the ions follow a strain or a field, and directions in which it slides are pinned. That can leave one cell's modulus a fifth too high. The moduli are Voigt's averages, an upper bound. Neighbours are counted within 1.32 times the cation's usual distance to its three nearest anions, and their means are over the cations. The mean bond length averages each kind of bond's median. The formation energy is from the elements' crystals and molecules, whose runs had their own cutoff and k-meshes, with no correction. The electrons' responses are plain r²SCAN's. The spectrum is of independent electrons on a finer mesh, with the empty bands raised by HSE06's shift. Tauc's line is fitted where α is 30,000 to 200,000 per cm, and no gap is given where it ends well below the cells' lowest transitions. The index is at 633 nm, from ε∞ in a finite field, with that spectrum's dispersion.", "check_against_measurements": {"summary": "Against measurements on dense films and bulk glasses of oxides and oxynitrides, this method's mean error, and its root-mean-square error in a change, were: density 1% low and 5% (45 cases); Young's modulus 18% low and 21% (29 cases); index 1% high and 3% (34 cases); dielectric constant κ 3% low and 37% (76 cases); Tauc gap 13% low and 23% (31 cases, and 1 with no value). Over amorphous materials of all sorts, they were 1% high and 2% for 50 bond lengths, and 1% high and 13% for 53 coordination numbers. No formation energy or thermal conductivity was compared.", "properties": {"density": {"bar": "met", "least_change_taken_as_resolved": "12%"}, "Young's modulus": {"bar": "missed, with an error in a change of 21% (23% among films), against a bar of 11% and 64% for predicting no change", "least_change_taken_as_resolved": "26%"}, "refractive index": {"bar": "missed, with an error in a change of 4.1% among films, against a bar of 3.5% and 19% for predicting no change", "least_change_taken_as_resolved": "7%"}, "dielectric constant κ": {"bar": "missed, with an error in a change of 37% (45% among films), against a bar of 15% and 90% for predicting no change", "least_change_taken_as_resolved": "45%"}, "Tauc gap": {"bar": "missed, with an error in a change of 23%, against a bar of 9% and 39% for predicting no change", "least_change_taken_as_resolved": "26%"}, "mean bond length": {"bar": "missed, with an error in a change of 2.7% among films, against a bar of 2% and 22% for predicting no change", "least_change_taken_as_resolved": "4%"}, "mean coordination number": {"bar": "missed, with an error in a change of 13% (15% among films), against a bar of 10% and 69% for predicting no change", "least_change_taken_as_resolved": "17%"}}}, "caution": "Some of these results are doubtful; see the notes after them.", "atoms_in_the_cell": {"Al": 4, "B": 7, "N": 13, "O": 51, "Si": 27}, "density_g_per_cm3": 2.232, "youngs_modulus_gpa": 70.759, "mean_coordination": 3.789, "mean_bond_length_angstrom": 1.634, "formation_energy_ev_per_atom": -2.428, "bulk_modulus_gpa": 44.456, "shear_modulus_gpa": 28.654, "failures": [], "structure_from_the_learned_potential": {"cubic_cell_side_angstrom": 11.352, "positions_angstrom": {"Al": [[6.194, 5.957, 2.819], [5.763, 2.945, 1.258], [3.145, 8.867, 5.176], [0.724, 9.608, 3.415]], "B": [[2.403, 1.323, 11.022], [1.459, 1.812, 6.272], [11.111, 9.51, 8.113], [1.971, 10.516, 1.028], [9.503, 8.047, 9.169], [0.594, 3.174, 10.939], [10.734, 6.659, 3.07]], "N": [[8.968, 6.78, 8.677], [4.719, 5.715, 4.009], [10.778, 8.218, 8.437], [7.423, 11.289, 10.786], [2.961, 6.937, 2.139], [1.558, 3.175, 6.716], [4.198, 6.137, 11.024], [2.096, 0.07, 0.152], [1.974, 9.508, 1.951], [1.715, 2.535, 0.185], [9.206, 0.188, 5.886], [11.294, 10.722, 7.732], [10.991, 7.978, 3.57]], "O": [[0.572, 3.818, 2.318], [2.613, 2.134, 2.783], [6.081, 4.23, 5.745], [8.633, 1.868, 9.32], [9.031, 9.08, 9.893], [2.583, 7.224, 5.06], [6.274, 7.646, 2.369], [5.958, 1.695, 9.255], [4.015, 8.519, 3.6], [8.631, 0.107, 3.132], [4.561, 9.039, 1.018], [3.407, 1.535, 10.098], [11.009, 2.474, 10.253], [8.717, 4.424, 5.692], [3.794, 3.221, 4.89], [6.052, 4.848, 1.304], [9.39, 10.232, 0.889], [5.225, 3.564, 10.824], [7.46, 2.103, 1.358], [7.64, 5.456, 3.511], [11.134, 5.625, 7.087], [11.025, 9.863, 5.199], [8.581, 9.226, 4.464], [7.206, 8.707, 0.223], [3.046, 4.367, 1.576], [6.903, 11.336, 5.267], [4.061, 3.332, 8.411], [11.201, 10.914, 2.714], [3.681, 5.053, 6.577], [9.487, 4.042, 1.219], [5.289, 1.304, 0.668], [2.58, 1.014, 6.348], [0.35, 4.528, 11.237], [8.912, 3.138, 3.477], [4.097, 0.666, 4.256], [10.19, 5.623, 3.851], [7.42, 4.622, 7.929], [6.818, 5.736, 10.194], [7.424, 0.003, 7.992], [6.495, 10.529, 1.841], [7.483, 2.267, 6.682], [9.94, 1.478, 1.485], [11.011, 6.284, 1.752], [9.062, 4.366, 9.906], [10.473, 3.329, 7.958], [0.304, 1.235, 5.791], [9.729, 7.548, 6.05], [3.963, 10.042, 6.134], [5.237, 2.747, 2.878], [2.089, 10.205, 4.599], [1.702, 4.708, 8.518]], "Si": [[8.312, 10.828, 4.579], [0.431, 4.199, 7.555], [3.518, 6.834, 3.79], [4.586, 4.579, 5.293], [7.435, 3.867, 6.505], [8.294, 9.82, 11.116], [6.15, 8.934, 1.431], [3.319, 5.81, 0.982], [9.758, 3.003, 9.377], [7.348, 0.879, 9.351], [7.716, 0.682, 6.543], [3.207, 11.258, 5.368], [3.378, 8.622, 2.021], [8.053, 5.413, 9.184], [10.832, 11.238, 6.208], [8.882, 4.679, 4.095], [2.871, 4.026, 7.554], [9.843, 11.3, 2.04], [10.968, 4.722, 1.327], [1.945, 3.15, 1.749], [4.617, 2.476, 9.662], [10.215, 6.888, 7.43], [8.954, 2.673, 1.928], [6.628, 0.489, 0.866], [10.029, 8.559, 4.831], [3.99, 2.177, 3.671], [5.57, 5.219, 11.071]]}}, "structure_relaxed_by_dft": {"cubic_cell_side_angstrom": 11.301, "positions_angstrom": {"Al": [[6.178, 5.926, 2.826], [5.731, 2.947, 1.268], [3.143, 8.812, 5.201], [0.73, 9.6, 3.435]], "B": [[2.364, 1.261, 10.952], [1.453, 1.817, 6.239], [11.08, 9.49, 8.071], [1.897, 10.467, 0.986], [9.47, 8.023, 9.11], [0.627, 3.148, 10.872], [10.723, 6.629, 3.062]], "N": [[8.943, 6.739, 8.642], [4.694, 5.696, 3.998], [10.745, 8.192, 8.371], [7.383, 11.236, 10.745], [2.917, 6.921, 2.135], [1.55, 3.179, 6.673], [4.154, 6.11, 10.977], [1.95, 11.298, 0.021], [1.965, 9.511, 1.962], [1.73, 2.496, 0.182], [9.15, 0.191, 5.839], [11.247, 10.715, 7.714], [10.968, 7.949, 3.562]], "O": [[0.561, 3.757, 2.314], [2.619, 2.078, 2.774], [6.056, 4.205, 5.711], [8.631, 1.818, 9.254], [8.991, 9.066, 9.818], [2.553, 7.181, 5.059], [6.247, 7.613, 2.389], [5.95, 1.704, 9.223], [3.986, 8.49, 3.603], [8.578, 0.159, 3.079], [4.543, 8.999, 1.016], [3.405, 1.474, 10.063], [11.007, 2.46, 10.153], [8.696, 4.391, 5.681], [3.755, 3.205, 4.883], [6.017, 4.837, 1.313], [9.372, 10.172, 0.889], [5.187, 3.545, 10.793], [7.425, 2.111, 1.338], [7.632, 5.421, 3.495], [11.097, 5.628, 6.986], [10.971, 9.821, 5.185], [8.539, 9.204, 4.375], [7.188, 8.658, 0.236], [3.021, 4.346, 1.607], [6.849, 11.286, 5.216], [4.024, 3.309, 8.388], [11.149, 10.906, 2.745], [3.671, 5.054, 6.564], [9.436, 4.054, 1.208], [5.24, 1.303, 0.694], [2.575, 1.017, 6.347], [0.374, 4.502, 11.181], [8.909, 3.107, 3.462], [4.111, 0.647, 4.273], [10.185, 5.585, 3.841], [7.375, 4.596, 7.905], [6.794, 5.712, 10.169], [7.363, 11.271, 7.946], [6.467, 10.484, 1.855], [7.428, 2.245, 6.667], [9.906, 1.486, 1.419], [11.008, 6.25, 1.748], [9.021, 4.322, 9.875], [10.401, 3.346, 7.882], [0.31, 1.231, 5.739], [9.621, 7.533, 6.014], [3.964, 9.984, 6.16], [5.238, 2.741, 2.899], [2.09, 10.157, 4.622], [1.671, 4.712, 8.481]], "Si": [[8.263, 10.802, 4.518], [0.418, 4.204, 7.486], [3.483, 6.803, 3.776], [4.56, 4.563, 5.275], [7.401, 3.845, 6.483], [8.268, 9.774, 11.064], [6.129, 8.89, 1.44], [3.276, 5.785, 0.982], [9.73, 2.977, 9.312], [7.322, 0.861, 9.301], [7.66, 0.664, 6.504], [3.215, 11.202, 5.391], [3.351, 8.603, 2.017], [8.02, 5.384, 9.156], [10.776, 11.201, 6.182], [8.874, 4.647, 4.087], [2.852, 4.024, 7.53], [9.816, 11.272, 2.012], [10.937, 4.69, 1.318], [1.946, 3.104, 1.748], [4.591, 2.448, 9.635], [10.165, 6.87, 7.377], [8.921, 2.669, 1.903], [6.586, 0.492, 0.871], [9.97, 8.527, 4.793], [3.986, 2.152, 3.676], [5.528, 5.208, 11.029]]}}, "notes_on_the_results": {"known_limit": "Over the 6 cells of amorphous Si₇₁B₂₀Al₉ oxynitride with 20% N, 8 of the 45 B atoms have only two neighbours. The learned potential's fast quench often leaves such atoms, so boron's coordination here, and the properties that depend on it, needn't be a real glass's."}, "run_times": ["melt and quench on the learned potential PET-MAD-S 1.6 (with VASP's single points, to correct its pressure), 6 runs (97 to 102 atoms): 5,637 to 6,289 s each on 4 vCPUs (AMD EPYC).", "r²SCAN+rVV10 relaxation in VASP, 6 runs (97 to 102 atoms): 391 to 486 s each on 16 vCPUs (AMD EPYC, Intel Xeon).", "r²SCAN response to a field in VASP, 4 runs (97 to 102 atoms): 910 to 1,574 s each on 16 vCPUs (AMD EPYC, Intel Xeon).", "r²SCAN+rVV10 force constants in VASP, 4 runs (97 to 102 atoms): 367 to 844 s each on 16 vCPUs (AMD EPYC, Intel Xeon).", "r²SCAN+rVV10 elastic constants in VASP, 6 runs (97 to 102 atoms): 549 to 1,140 s each on 16 vCPUs (AMD EPYC, Intel Xeon).", "HSE06 levels in VASP, 4 runs (97 to 102 atoms): 89 to 157 s each on 16 vCPUs (AMD EPYC, Intel Xeon).", "r²SCAN optical spectrum in VASP, 4 runs (97 to 102 atoms): 357 to 604 s each on 16 vCPUs (AMD EPYC, Intel Xeon).", "r²SCAN response to a field in VASP (again, by damped steps, as the Born charges had missed their sum rule), 2 runs (97 to 102 atoms): 844 to 2,938 s each on 16 vCPUs (AMD EPYC, Intel Xeon)."]}